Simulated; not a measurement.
{"material": "amorphous Al₀.₆Ga₀.₄O₁.₂₉N₀.₁₄ on 4H-SiC", "family": "amorphous insulators on GaN and silicon carbide", "design": {"channel": "4H-SiC", "host": "Al", "guest": "Ga", "share": 0.4, "nitrogen": 0.1}, "what": "one periodic stack of amorphous Al₀.₆Ga₀.₄O₁.₂₉N₀.₁₄ and 4H-SiC(0001), with two interfaces", "formula": "Al29Ga19C120H24N8O72Si120", "method": "Quenched from the melt with the learned potential PET-MAD, and partly relaxed in r²SCAN with the channel's inner planes held. The barriers use this stack's line-up, HSE06 edges for the channel, and dielectric-dependent PBE0 edges for the vibrating glass. The channel is two mirrored halves, whose backs are capped with hydrogen and face each other across a gap.", "check_against_measurements": {"summary": "Barriers for holes were compared with 18 photoemission values from three groups, mostly of simple oxides on GaN. A change of insulator within one group's values was 0.63 eV off, against 1.03 eV for predicting no change, but among the metal oxides alone it was hardly better than predicting no change. Barriers for electrons failed the same check (1.6 eV off, no better than no change), and oxynitrides, the interface's own dipole and the other properties are unchecked.", "properties": {"barrier for holes": {"bar": "missed, with an error in a change of 0.63 eV, where 0.5 was allowed and predicting no change gives 1.03", "least_change_taken_as_resolved": "0.65 eV"}}, "failed": {"barrier for electrons": "an error in a change of 1.63 eV, against a bar of 0.50 and 1.60 for predicting no change"}}, "known_limit": "Against 12 measured cases on GaN and SiC, ten of this method's conduction edges were within about 0.8 eV, as often high as low. MgO's was about 3 eV too low, and that of an oxide of Al and Ti 1.5 eV too high. So a change in the barrier for electrons between insulators was no better than predicting none.", "caveats": ["By our own rule, a cell is partly crystallised if its cations' strongest Bragg peak is over half a perfect crystal's. Glassy ones have 0.15 to 0.4 of it, and some lie between.", "The hybrid's gaps of these glasses can miss those of real films by about 2 eV either way. Silica's is 9.9 eV against a measured 8.9 (Afanas'ev and Stesmans, 2000), and MgO's barriers on GaN are 2.3 eV for holes and 0.1 for electrons, against a measured 1.2 and 2.8 (Supardan and colleagues, 2019)."], "against_photoemission": "This very pair wasn't compared. In the check's Al₂O₃ on 4H-SiC, the insulator's conduction edge over the channel's valence edge is 0.82 eV below one group's measured value, and the barrier for holes is 0.71 eV above one group's measured value. Nitrogen moves the valence edge, and this design may miss by another amount.", "quench_ps": 13.8, "partly_crystallised": false, "strongest_bragg_peak_of_the_cations": 0.243, "barriers_ev": {"electrons": -0.163, "holes": 2.586}, "r2scan_gap_at_one_k_point_ev": 1.783, "largest_force_left_ev_angstrom": 0.05, "structure_from_learned_potential": {"lattice_angstrom": [[9.228, 5.328, 0.0], [-9.228, 5.328, 0.0], [0.0, 0.0, 44.598]], "sites_fractional": [["Si", 0.0034, 0.5016, 0.6132], ["Si", 0.168, 0.8332, 0.6161], ["Si", 0.9966, 0.0009, 0.6165], ["Si", 0.1663, 0.3331, 0.6121], ["Si", 0.3433, 0.6776, 0.6147], ["Si", 0.334, 0.1707, 0.6152], ["Si", 0.5052, 0.503, 0.615], ["Si", 0.6709, 0.8353, 0.615], ["Si", 0.4995, 0.0014, 0.6145], ["Si", 0.6654, 0.3338, 0.6131], ["Si", 0.8361, 0.6656, 0.6152], ["Si", 0.8281, 0.1673, 0.6128], ["C", 0.1712, 0.6699, 0.6005], ["C", 0.3325, 0.0007, 0.6017], ["C", 0.166, 0.1663, 0.6005], ["C", 0.3366, 0.5043, 0.6016], ["C", 0.5053, 0.8392, 0.6002], ["C", 0.5003, 0.3353, 0.5999], ["C", 0.6702, 0.6685, 0.6004], ["C", 0.8332, 0.0024, 0.6001], ["C", 0.6626, 0.1669, 0.6], ["C", 0.8352, 0.4983, 0.5999], ["C", 0.0025, 0.8355, 0.6021], ["C", 0.9988, 0.3336, 0.5995], ["Si", 0.1676, 0.6676, 0.5581], ["Si", 0.3325, 0.9996, 0.5586], ["Si", 0.1662, 0.166, 0.5582], ["Si", 0.3344, 0.5012, 0.5583], ["Si", 0.5008, 0.8343, 0.558], ["Si", 0.5, 0.3339, 0.5579], ["Si", 0.6674, 0.667, 0.5583], ["Si", 0.8334, 0.0001, 0.5581], ["Si", 0.6656, 0.1663, 0.5576], ["Si", 0.8335, 0.4997, 0.5578], ["Si", 0.0006, 0.834, 0.559], ["Si", 0.9995, 0.3332, 0.5574], ["C", 0.1667, 0.5, 0.544], ["C", 0.3333, 0.8333, 0.544], ["C", 0.1667, 1.0, 0.544], ["C", 0.3333, 0.3333, 0.544], ["C", 0.5, 0.6667, 0.544], ["C", 0.5, 0.1667, 0.544], ["C", 0.6667, 0.5, 0.544], ["C", 0.8333, 0.8333, 0.544], ["C", 0.6667, 1.0, 0.544], ["C", 0.8333, 0.3333, 0.544], ["C", 0.0, 0.6667, 0.544], ["C", 0.0, 0.1667, 0.544], ["Si", 0.1667, 0.5, 0.5016], ["Si", 0.3333, 0.8333, 0.5016], ["Si", 0.1667, 1.0, 0.5016], ["Si", 0.3333, 0.3333, 0.5016], ["Si", 0.5, 0.6667, 0.5016], ["Si", 0.5, 0.1667, 0.5016], ["Si", 0.6667, 0.5, 0.5016], ["Si", 0.8333, 0.8333, 0.5016], ["Si", 0.6667, 1.0, 0.5016], ["Si", 0.8333, 0.3333, 0.5016], ["Si", 0.0, 0.6667, 0.5016], ["Si", 0.0, 0.1667, 0.5016], ["C", 0.1667, 0.6667, 0.4874], ["C", 0.3333, 0.0, 0.4874], ["C", 0.1667, 0.1667, 0.4874], ["C", 0.3333, 0.5, 0.4874], ["C", 0.5, 0.8333, 0.4874], ["C", 0.5, 0.3333, 0.4874], ["C", 0.6667, 0.6667, 0.4874], ["C", 0.8333, 0.0, 0.4874], ["C", 0.6667, 0.1667, 0.4874], ["C", 0.8333, 0.5, 0.4874], ["C", 0.0, 0.8333, 0.4874], ["C", 0.0, 0.3333, 0.4874], ["Si", 0.1667, 0.6667, 0.4451], ["Si", 0.3333, 0.0, 0.4451], ["Si", 0.1667, 0.1667, 0.4451], ["Si", 0.3333, 0.5, 0.4451], ["Si", 0.5, 0.8333, 0.4451], ["Si", 0.5, 0.3333, 0.4451], ["Si", 0.6667, 0.6667, 0.4451], ["Si", 0.8333, 0.0, 0.4451], ["Si", 0.6667, 0.1667, 0.4451], ["Si", 0.8333, 0.5, 0.4451], ["Si", 0.0, 0.8333, 0.4451], ["Si", 0.0, 0.3333, 0.4451], ["C", 1.0, 0.5, 0.4311], ["C", 0.1667, 0.8333, 0.4311], ["C", 0.0, 0.0, 0.4311], ["C", 0.1667, 0.3333, 0.4311], ["C", 0.3333, 0.6667, 0.4311], ["C", 0.3333, 0.1667, 0.4311], ["C", 0.5, 0.5, 0.4311], ["C", 0.6667, 0.8333, 0.4311], ["C", 0.5, 1.0, 0.4311], ["C", 0.6667, 0.3333, 0.4311], ["C", 0.8333, 0.6667, 0.4311], ["C", 0.8333, 0.1667, 0.4311], ["Si", 1.0, 0.5, 0.3886], ["Si", 0.1667, 0.8333, 0.3886], ["Si", 0.0, 0.0, 0.3886], ["Si", 0.1667, 0.3333, 0.3886], ["Si", 0.3333, 0.6667, 0.3886], ["Si", 0.3333, 0.1667, 0.3886], ["Si", 0.5, 0.5, 0.3886], ["Si", 0.6667, 0.8333, 0.3886], ["Si", 0.5, 1.0, 0.3886], ["Si", 0.6667, 0.3333, 0.3886], ["Si", 0.8333, 0.6667, 0.3886], ["Si", 0.8333, 0.1667, 0.3886], ["C", 0.1667, 0.6667, 0.3745], ["C", 0.3333, 0.0, 0.3745], ["C", 0.1667, 0.1667, 0.3745], ["C", 0.3333, 0.5, 0.3745], ["C", 0.5, 0.8333, 0.3745], ["C", 0.5, 0.3333, 0.3745], ["C", 0.6667, 0.6667, 0.3745], ["C", 0.8333, 0.0, 0.3745], ["C", 0.6667, 0.1667, 0.3745], ["C", 0.8333, 0.5, 0.3745], ["C", 0.0, 0.8333, 0.3745], ["C", 0.0, 0.3333, 0.3745], ["H", 0.1667, 0.6667, 0.3505], ["H", 0.3333, 0.0, 0.3505], ["H", 0.1667, 0.1667, 0.3505], ["H", 0.3333, 0.5, 0.3505], ["H", 0.5, 0.8333, 0.3505], ["H", 0.5, 0.3333, 0.3505], ["H", 0.6667, 0.6667, 0.3505], ["H", 0.8333, 0.0, 0.3505], ["H", 0.6667, 0.1667, 0.3505], ["H", 0.8333, 0.5, 0.3505], ["H", 0.0, 0.8333, 0.3505], ["H", 0.0, 0.3333, 0.3505], ["Si", 0.0011, 0.5076, 0.9985], ["Si", 0.1637, 0.8387, 0.999], ["Si", 0.001, 0.0075, 0.9989], ["Si", 0.1647, 0.3407, 0.9978], ["Si", 0.3341, 0.6747, 0.9975], ["Si", 0.3355, 0.1741, 0.9991], ["Si", 0.5, 0.5039, 0.0012], ["Si", 0.6678, 0.8355, 0.9992], ["Si", 0.5043, 0.0065, 0.9964], ["Si", 0.6644, 0.3372, 0.0023], ["Si", 0.8314, 0.6698, 0.0021], ["Si", 0.8282, 0.1727, 0.9986], ["C", 0.1667, 0.6726, 0.0129], ["C", 0.3338, 0.0031, 0.0119], ["C", 0.1675, 0.1732, 0.0132], ["C", 0.3334, 0.5065, 0.0129], ["C", 0.5009, 0.8386, 0.0124], ["C", 0.4996, 0.3379, 0.0153], ["C", 0.666, 0.6697, 0.0154], ["C", 0.8332, 0.0068, 0.0126], ["C", 0.6643, 0.1701, 0.0142], ["C", 0.8346, 0.5037, 0.0145], ["C", 0.9991, 0.8385, 0.014], ["C", 0.9967, 0.3382, 0.0131], ["Si", 0.1668, 0.6675, 0.0558], ["Si", 0.3337, 0.0003, 0.0553], ["Si", 0.1668, 0.168, 0.0556], ["Si", 0.3331, 0.5013, 0.0557], ["Si", 0.4999, 0.8343, 0.0553], ["Si", 0.4995, 0.3339, 0.057], ["Si", 0.6662, 0.6671, 0.057], ["Si", 0.8335, 0.0017, 0.0556], ["Si", 0.6661, 0.1665, 0.0563], ["Si", 0.834, 0.5004, 0.0567], ["Si", 0.0003, 0.8346, 0.0564], ["Si", 0.9993, 0.3341, 0.0557], ["C", 0.1667, 0.5, 0.0704], ["C", 0.3333, 0.8333, 0.0704], ["C", 0.1667, 1.0, 0.0704], ["C", 0.3333, 0.3333, 0.0704], ["C", 0.5, 0.6667, 0.0704], ["C", 0.5, 0.1667, 0.0704], ["C", 0.6667, 0.5, 0.0704], ["C", 0.8333, 0.8333, 0.0704], ["C", 0.6667, 1.0, 0.0704], ["C", 0.8333, 0.3333, 0.0704], ["C", 0.0, 0.6667, 0.0704], ["C", 0.0, 0.1667, 0.0704], ["Si", 0.1667, 0.5, 0.1129], ["Si", 0.3333, 0.8333, 0.1129], ["Si", 0.1667, 1.0, 0.1129], ["Si", 0.3333, 0.3333, 0.1129], ["Si", 0.5, 0.6667, 0.1129], ["Si", 0.5, 0.1667, 0.1129], ["Si", 0.6667, 0.5, 0.1129], ["Si", 0.8333, 0.8333, 0.1129], ["Si", 0.6667, 1.0, 0.1129], ["Si", 0.8333, 0.3333, 0.1129], ["Si", 0.0, 0.6667, 0.1129], ["Si", 0.0, 0.1667, 0.1129], ["C", 0.1667, 0.6667, 0.1271], ["C", 0.3333, 0.0, 0.1271], ["C", 0.1667, 0.1667, 0.1271], ["C", 0.3333, 0.5, 0.1271], ["C", 0.5, 0.8333, 0.1271], ["C", 0.5, 0.3333, 0.1271], ["C", 0.6667, 0.6667, 0.1271], ["C", 0.8333, 0.0, 0.1271], ["C", 0.6667, 0.1667, 0.1271], ["C", 0.8333, 0.5, 0.1271], ["C", 0.0, 0.8333, 0.1271], ["C", 0.0, 0.3333, 0.1271], ["Si", 0.1667, 0.6667, 0.1694], ["Si", 0.3333, 0.0, 0.1694], ["Si", 0.1667, 0.1667, 0.1694], ["Si", 0.3333, 0.5, 0.1694], ["Si", 0.5, 0.8333, 0.1694], ["Si", 0.5, 0.3333, 0.1694], ["Si", 0.6667, 0.6667, 0.1694], ["Si", 0.8333, 0.0, 0.1694], ["Si", 0.6667, 0.1667, 0.1694], ["Si", 0.8333, 0.5, 0.1694], ["Si", 0.0, 0.8333, 0.1694], ["Si", 0.0, 0.3333, 0.1694], ["C", 1.0, 0.5, 0.1834], ["C", 0.1667, 0.8333, 0.1834], ["C", 0.0, 0.0, 0.1834], ["C", 0.1667, 0.3333, 0.1834], ["C", 0.3333, 0.6667, 0.1834], ["C", 0.3333, 0.1667, 0.1834], ["C", 0.5, 0.5, 0.1834], ["C", 0.6667, 0.8333, 0.1834], ["C", 0.5, 1.0, 0.1834], ["C", 0.6667, 0.3333, 0.1834], ["C", 0.8333, 0.6667, 0.1834], ["C", 0.8333, 0.1667, 0.1834], ["Si", 1.0, 0.5, 0.2258], ["Si", 0.1667, 0.8333, 0.2258], ["Si", 0.0, 0.0, 0.2258], ["Si", 0.1667, 0.3333, 0.2258], ["Si", 0.3333, 0.6667, 0.2258], ["Si", 0.3333, 0.1667, 0.2258], ["Si", 0.5, 0.5, 0.2258], ["Si", 0.6667, 0.8333, 0.2258], ["Si", 0.5, 1.0, 0.2258], ["Si", 0.6667, 0.3333, 0.2258], ["Si", 0.8333, 0.6667, 0.2258], ["Si", 0.8333, 0.1667, 0.2258], ["C", 0.1667, 0.6667, 0.24], ["C", 0.3333, 0.0, 0.24], ["C", 0.1667, 0.1667, 0.24], ["C", 0.3333, 0.5, 0.24], ["C", 0.5, 0.8333, 0.24], ["C", 0.5, 0.3333, 0.24], ["C", 0.6667, 0.6667, 0.24], ["C", 0.8333, 0.0, 0.24], ["C", 0.6667, 0.1667, 0.24], ["C", 0.8333, 0.5, 0.24], ["C", 0.0, 0.8333, 0.24], ["C", 0.0, 0.3333, 0.24], ["H", 0.1667, 0.6667, 0.264], ["H", 0.3333, 0.0, 0.264], ["H", 0.1667, 0.1667, 0.264], ["H", 0.3333, 0.5, 0.264], ["H", 0.5, 0.8333, 0.264], ["H", 0.5, 0.3333, 0.264], ["H", 0.6667, 0.6667, 0.264], ["H", 0.8333, 0.0, 0.264], ["H", 0.6667, 0.1667, 0.264], ["H", 0.8333, 0.5, 0.264], ["H", 0.0, 0.8333, 0.264], ["H", 0.0, 0.3333, 0.264], ["Al", 0.9749, 0.3316, 0.9435], ["Al", 0.0836, 0.7562, 0.8147], ["O", 0.8798, 0.1347, 0.7749], ["O", 0.5213, 0.5035, 0.6517], ["O", 0.6271, 0.7132, 0.9091], ["O", 0.2524, 0.8543, 0.7192], ["O", 0.5163, 0.1954, 0.9173], ["O", 0.6607, 0.3845, 0.7655], ["O", 0.053, 0.848, 0.8456], ["O", 0.8627, 0.5974, 0.8738], ["Al", 0.5083, 0.3437, 0.9424], ["Al", 0.4808, 0.331, 0.7788], ["O", 0.1362, 0.8384, 0.7768], ["Ga", 0.226, 0.3656, 0.9248], ["O", 0.1571, 0.4747, 0.8007], ["O", 0.6632, 0.824, 0.7611], ["Al", 0.65, 0.1534, 0.9331], ["O", 0.1663, 0.0668, 0.8143], ["O", 0.6553, 0.3296, 0.6511], ["O", 0.3624, 0.1986, 0.8669], ["O", 0.6684, 0.5911, 0.8], ["Al", 0.8392, 0.1306, 0.814], ["O", 0.9164, 0.7847, 0.9133], ["N", 0.7041, 0.0854, 0.8911], ["O", 0.3578, 0.1398, 0.7637], ["O", 0.8443, 0.8897, 0.7173], ["O", 0.0658, 0.0577, 0.755], ["Ga", 0.8634, 0.9669, 0.7587], ["O", 0.0111, 0.248, 0.7041], ["O", 0.6644, 0.8296, 0.6512], ["O", 0.4092, 0.4452, 0.7698], ["Al", 0.9874, 0.9344, 0.69], ["O", 0.1682, 0.8153, 0.6544], ["O", 0.2427, 0.5125, 0.7036], ["O", 0.8744, 0.6653, 0.7506], ["N", 0.9942, 0.5166, 0.9578], ["O", 0.5156, 0.5037, 0.9638], ["Al", 0.0264, 0.4827, 0.8271], ["O", 0.7442, 0.2385, 0.7071], ["N", 0.8392, 0.6411, 0.6524], ["Ga", 0.3971, 0.0214, 0.7389], ["Ga", 0.669, 0.9077, 0.8716], ["O", 0.5636, 0.5301, 0.8656], ["O", 0.9776, 0.7709, 0.7008], ["O", 0.1559, 0.0723, 0.7021], ["O", 0.3442, 0.3252, 0.7128], ["Ga", 0.9121, 0.2101, 0.8785], ["O", 0.176, 0.9911, 0.9075], ["O", 0.7142, 0.5012, 0.706], ["Al", 0.3403, 0.1506, 0.9054], ["O", 0.151, 0.3337, 0.6492], ["O", 0.9568, 0.3975, 0.8633], ["O", 0.3417, 0.1814, 0.6511], ["Al", 0.7409, 0.6591, 0.888], ["O", 0.5757, 0.6452, 0.7077], ["Ga", 0.4888, 0.907, 0.8085], ["Ga", 0.3067, 0.7851, 0.8653], ["O", 0.3678, 0.3242, 0.9157], ["Ga", 0.1983, 0.5133, 0.6653], ["Al", 0.3343, 0.5537, 0.7856], ["Al", 0.7931, 0.5551, 0.7837], ["O", 0.0073, 0.0016, 0.9626], ["O", 0.8498, 0.8906, 0.801], ["Al", 0.9983, 0.6547, 0.6727], ["O", 0.1812, 0.7358, 0.8994], ["O", 0.3684, 0.6464, 0.7506], ["N", 0.1432, 0.3534, 0.9612], ["Al", 0.3236, 0.1036, 0.8335], ["Ga", 0.0394, 0.7776, 0.885], ["N", 0.3581, 0.6918, 0.6543], ["Ga", 0.4565, 0.6001, 0.8878], ["Ga", 0.7608, 0.3812, 0.731], ["O", 0.023, 0.2597, 0.9111], ["O", 0.4599, 0.279, 0.8166], ["O", 0.0422, 0.5854, 0.7068], ["Ga", 0.6263, 0.1683, 0.676], ["O", 0.8157, 0.1758, 0.6496], ["O", 0.8161, 0.1897, 0.961], ["Al", 0.5215, 0.3588, 0.8533], ["Al", 0.6716, 0.4963, 0.6675], ["O", 0.3599, 0.1967, 0.9635], ["O", 0.1458, 0.8314, 0.9607], ["Ga", 0.3947, 0.5075, 0.7276], ["Al", 0.7735, 0.6902, 0.7191], ["Al", 0.5354, 0.7385, 0.6782], ["O", 0.784, 0.826, 0.8617], ["O", 0.5024, 0.8542, 0.7035], ["Al", 0.1757, 0.0237, 0.7775], ["O", 0.6574, 0.3099, 0.8588], ["N", 0.981, 0.0096, 0.654], ["Al", 0.0557, 0.911, 0.9381], ["O", 0.9529, 0.1252, 0.8444], ["O", 0.4691, 0.7674, 0.8692], ["Ga", 0.1442, 0.2136, 0.7275], ["O", 0.4528, 0.1234, 0.702], ["O", 0.6739, 0.8141, 0.9637], ["N", 0.6632, 0.0112, 0.8293], ["O", 0.8141, 0.355, 0.9176], ["Al", 0.8183, 0.4183, 0.8803], ["O", 0.4831, 0.9461, 0.7648], ["O", 0.2743, 0.5156, 0.8987], ["O", 0.6639, 0.3468, 0.9648], ["Al", 0.3322, 0.1844, 0.6894], ["Al", 0.5125, 0.8201, 0.743], ["Ga", 0.1736, 0.6809, 0.9418], ["Al", 0.8133, 0.4953, 0.9444], ["Al", 0.6649, 0.6646, 0.9456], ["O", 0.6795, 0.5127, 0.9212], ["Al", 0.0632, 0.7349, 0.7335], ["O", 0.5305, 0.0255, 0.9605], ["O", 0.4974, 0.0052, 0.6525], ["Ga", 0.9707, 0.1703, 0.6673], ["Ga", 0.3424, 0.8487, 0.6798], ["Ga", 0.9514, 0.9483, 0.8375], ["O", 0.8178, 0.6538, 0.965], ["Al", 0.0001, 0.3338, 0.7765], ["O", 0.9359, 0.4157, 0.7495], ["O", 0.9391, 0.5807, 0.8067], ["N", 0.3908, 0.9694, 0.8395], ["O", 0.1408, 0.36, 0.7506], ["Al", 0.6597, 0.7479, 0.7983], ["O", 0.025, 0.5142, 0.6509], ["O", 0.4745, 0.7139, 0.8061], ["O", 0.167, 0.676, 0.8364], ["Al", 0.0667, 0.4319, 0.7215], ["O", 0.3271, 0.6892, 0.961], ["O", 0.8955, 0.3151, 0.8095], ["Ga", 0.5955, 0.108, 0.8576]]}, "structure_after_r2scan": {"lattice_angstrom": [[9.228, 5.328, 0.0], [-9.228, 5.328, 0.0], [0.0, 0.0, 44.598]], "sites_fractional": [["Si", 0.0031, 0.499, 0.6125], ["Si", 0.1675, 0.8301, 0.6165], ["Si", 0.9963, 0.9964, 0.6161], ["Si", 0.1662, 0.3306, 0.6124], ["Si", 0.3419, 0.6744, 0.6153], ["Si", 0.3338, 0.1673, 0.6158], ["Si", 0.5042, 0.4998, 0.6151], ["Si", 0.6688, 0.8317, 0.6155], ["Si", 0.5005, 0.9986, 0.6142], ["Si", 0.666, 0.3314, 0.6128], ["Si", 0.8345, 0.6624, 0.6156], ["Si", 0.8299, 0.1652, 0.6124], ["C", 0.1708, 0.6677, 0.6005], ["C", 0.3327, 0.9982, 0.6021], ["C", 0.1663, 0.1639, 0.6008], ["C", 0.3359, 0.5013, 0.6018], ["C", 0.5042, 0.8357, 0.6003], ["C", 0.4999, 0.3323, 0.6002], ["C", 0.6692, 0.6662, 0.6006], ["C", 0.8325, 0.9993, 0.6004], ["C", 0.6643, 0.1651, 0.5999], ["C", 0.8348, 0.4966, 0.5998], ["C", 0.0018, 0.8318, 0.602], ["C", 0.9993, 0.3312, 0.5993], ["Si", 0.1678, 0.6675, 0.5581], ["Si", 0.3324, 0.9991, 0.5587], ["Si", 0.1665, 0.1657, 0.5583], ["Si", 0.3343, 0.5007, 0.5584], ["Si", 0.5006, 0.8336, 0.558], ["Si", 0.4998, 0.3333, 0.558], ["Si", 0.6674, 0.6668, 0.5584], ["Si", 0.833, 0.9994, 0.5581], ["Si", 0.6659, 0.1661, 0.5575], ["Si", 0.8334, 0.4995, 0.5577], ["Si", 0.0004, 0.8332, 0.5589], ["Si", 0.9995, 0.3327, 0.5573], ["C", 0.1667, 0.5, 0.544], ["C", 0.3333, 0.8333, 0.544], ["C", 0.1667, 1.0, 0.544], ["C", 0.3333, 0.3333, 0.544], ["C", 0.5, 0.6667, 0.544], ["C", 0.5, 0.1667, 0.544], ["C", 0.6667, 0.5, 0.544], ["C", 0.8333, 0.8333, 0.544], ["C", 0.6667, 1.0, 0.544], ["C", 0.8333, 0.3333, 0.544], ["C", 0.0, 0.6667, 0.544], ["C", 0.0, 0.1667, 0.544], ["Si", 0.1667, 0.5, 0.5016], ["Si", 0.3333, 0.8333, 0.5016], ["Si", 0.1667, 1.0, 0.5016], ["Si", 0.3333, 0.3333, 0.5016], ["Si", 0.5, 0.6667, 0.5016], ["Si", 0.5, 0.1667, 0.5016], ["Si", 0.6667, 0.5, 0.5016], ["Si", 0.8333, 0.8333, 0.5016], ["Si", 0.6667, 1.0, 0.5016], ["Si", 0.8333, 0.3333, 0.5016], ["Si", 0.0, 0.6667, 0.5016], ["Si", 0.0, 0.1667, 0.5016], ["C", 0.1667, 0.6667, 0.4874], ["C", 0.3333, 0.0, 0.4874], ["C", 0.1667, 0.1667, 0.4874], ["C", 0.3333, 0.5, 0.4874], ["C", 0.5, 0.8333, 0.4874], ["C", 0.5, 0.3333, 0.4874], ["C", 0.6667, 0.6667, 0.4874], ["C", 0.8333, 0.0, 0.4874], ["C", 0.6667, 0.1667, 0.4874], ["C", 0.8333, 0.5, 0.4874], ["C", 0.0, 0.8333, 0.4874], ["C", 0.0, 0.3333, 0.4874], ["Si", 0.1667, 0.6667, 0.4451], ["Si", 0.3333, 0.0, 0.4451], ["Si", 0.1667, 0.1667, 0.4451], ["Si", 0.3333, 0.5, 0.4451], ["Si", 0.5, 0.8333, 0.4451], ["Si", 0.5, 0.3333, 0.4451], ["Si", 0.6667, 0.6667, 0.4451], ["Si", 0.8333, 0.0, 0.4451], ["Si", 0.6667, 0.1667, 0.4451], ["Si", 0.8333, 0.5, 0.4451], ["Si", 0.0, 0.8333, 0.4451], ["Si", 0.0, 0.3333, 0.4451], ["C", 1.0, 0.5, 0.4311], ["C", 0.1667, 0.8333, 0.4311], ["C", 0.0, 0.0, 0.4311], ["C", 0.1667, 0.3333, 0.4311], ["C", 0.3333, 0.6667, 0.4311], ["C", 0.3333, 0.1667, 0.4311], ["C", 0.5, 0.5, 0.4311], ["C", 0.6667, 0.8333, 0.4311], ["C", 0.5, 1.0, 0.4311], ["C", 0.6667, 0.3333, 0.4311], ["C", 0.8333, 0.6667, 0.4311], ["C", 0.8333, 0.1667, 0.4311], ["Si", 1.0, 0.5, 0.3886], ["Si", 0.1667, 0.8333, 0.3886], ["Si", 0.0, 0.0, 0.3886], ["Si", 0.1667, 0.3333, 0.3886], ["Si", 0.3333, 0.6667, 0.3886], ["Si", 0.3333, 0.1667, 0.3886], ["Si", 0.5, 0.5, 0.3886], ["Si", 0.6667, 0.8333, 0.3886], ["Si", 0.5, 1.0, 0.3886], ["Si", 0.6667, 0.3333, 0.3886], ["Si", 0.8333, 0.6667, 0.3886], ["Si", 0.8333, 0.1667, 0.3886], ["C", 0.1667, 0.6667, 0.3745], ["C", 0.3333, 0.0, 0.3745], ["C", 0.1667, 0.1667, 0.3745], ["C", 0.3333, 0.5, 0.3745], ["C", 0.5, 0.8333, 0.3745], ["C", 0.5, 0.3333, 0.3745], ["C", 0.6667, 0.6667, 0.3745], ["C", 0.8333, 0.0, 0.3745], ["C", 0.6667, 0.1667, 0.3745], ["C", 0.8333, 0.5, 0.3745], ["C", 0.0, 0.8333, 0.3745], ["C", 0.0, 0.3333, 0.3745], ["H", 0.1667, 0.6667, 0.3505], ["H", 0.3333, 0.0, 0.3505], ["H", 0.1667, 0.1667, 0.3505], ["H", 0.3333, 0.5, 0.3505], ["H", 0.5, 0.8333, 0.3505], ["H", 0.5, 0.3333, 0.3505], ["H", 0.6667, 0.6667, 0.3505], ["H", 0.8333, 0.0, 0.3505], ["H", 0.6667, 0.1667, 0.3505], ["H", 0.8333, 0.5, 0.3505], ["H", 0.0, 0.8333, 0.3505], ["H", 0.0, 0.3333, 0.3505], ["Si", 0.9999, 0.5025, 0.9993], ["Si", 0.1632, 0.834, 0.9998], ["Si", 0.0005, 0.0024, 0.9991], ["Si", 0.1633, 0.3357, 0.9982], ["Si", 0.3336, 0.6702, 0.9983], ["Si", 0.3342, 0.1692, 0.9999], ["Si", 0.4982, 0.4987, 0.0018], ["Si", 0.6665, 0.8307, 0.9994], ["Si", 0.5033, 0.0017, 0.9973], ["Si", 0.6635, 0.3329, 0.0031], ["Si", 0.8304, 0.6652, 0.0028], ["Si", 0.8273, 0.1675, 0.9995], ["C", 0.1659, 0.6684, 0.0133], ["C", 0.3329, 0.9991, 0.0123], ["C", 0.1664, 0.1689, 0.0133], ["C", 0.3322, 0.5021, 0.0131], ["C", 0.5007, 0.8346, 0.0128], ["C", 0.4985, 0.3338, 0.0157], ["C", 0.6648, 0.6655, 0.0156], ["C", 0.8324, 0.002, 0.0125], ["C", 0.6637, 0.1663, 0.0146], ["C", 0.8337, 0.4997, 0.0149], ["C", 0.9983, 0.8342, 0.0142], ["C", 0.996, 0.3339, 0.0135], ["Si", 0.1666, 0.6668, 0.056], ["Si", 0.3334, 0.9994, 0.0556], ["Si", 0.1665, 0.1672, 0.0557], ["Si", 0.333, 0.5005, 0.0558], ["Si", 0.5, 0.8335, 0.0555], ["Si", 0.4993, 0.3332, 0.0572], ["Si", 0.6659, 0.6664, 0.0571], ["Si", 0.8333, 0.0007, 0.0557], ["Si", 0.6659, 0.1659, 0.0566], ["Si", 0.8339, 0.4996, 0.057], ["Si", 0.0001, 0.8339, 0.0565], ["Si", 0.999, 0.3333, 0.0559], ["C", 0.1667, 0.5, 0.0704], ["C", 0.3333, 0.8333, 0.0704], ["C", 0.1667, 1.0, 0.0704], ["C", 0.3333, 0.3333, 0.0704], ["C", 0.5, 0.6667, 0.0704], ["C", 0.5, 0.1667, 0.0704], ["C", 0.6667, 0.5, 0.0704], ["C", 0.8333, 0.8333, 0.0704], ["C", 0.6667, 1.0, 0.0704], ["C", 0.8333, 0.3333, 0.0704], ["C", 0.0, 0.6667, 0.0704], ["C", 0.0, 0.1667, 0.0704], ["Si", 0.1667, 0.5, 0.1129], ["Si", 0.3333, 0.8333, 0.1129], ["Si", 0.1667, 1.0, 0.1129], ["Si", 0.3333, 0.3333, 0.1129], ["Si", 0.5, 0.6667, 0.1129], ["Si", 0.5, 0.1667, 0.1129], ["Si", 0.6667, 0.5, 0.1129], ["Si", 0.8333, 0.8333, 0.1129], ["Si", 0.6667, 1.0, 0.1129], ["Si", 0.8333, 0.3333, 0.1129], ["Si", 0.0, 0.6667, 0.1129], ["Si", 0.0, 0.1667, 0.1129], ["C", 0.1667, 0.6667, 0.1271], ["C", 0.3333, 0.0, 0.1271], ["C", 0.1667, 0.1667, 0.1271], ["C", 0.3333, 0.5, 0.1271], ["C", 0.5, 0.8333, 0.1271], ["C", 0.5, 0.3333, 0.1271], ["C", 0.6667, 0.6667, 0.1271], ["C", 0.8333, 0.0, 0.1271], ["C", 0.6667, 0.1667, 0.1271], ["C", 0.8333, 0.5, 0.1271], ["C", 0.0, 0.8333, 0.1271], ["C", 0.0, 0.3333, 0.1271], ["Si", 0.1667, 0.6667, 0.1694], ["Si", 0.3333, 0.0, 0.1694], ["Si", 0.1667, 0.1667, 0.1694], ["Si", 0.3333, 0.5, 0.1694], ["Si", 0.5, 0.8333, 0.1694], ["Si", 0.5, 0.3333, 0.1694], ["Si", 0.6667, 0.6667, 0.1694], ["Si", 0.8333, 0.0, 0.1694], ["Si", 0.6667, 0.1667, 0.1694], ["Si", 0.8333, 0.5, 0.1694], ["Si", 0.0, 0.8333, 0.1694], ["Si", 0.0, 0.3333, 0.1694], ["C", 1.0, 0.5, 0.1834], ["C", 0.1667, 0.8333, 0.1834], ["C", 0.0, 0.0, 0.1834], ["C", 0.1667, 0.3333, 0.1834], ["C", 0.3333, 0.6667, 0.1834], ["C", 0.3333, 0.1667, 0.1834], ["C", 0.5, 0.5, 0.1834], ["C", 0.6667, 0.8333, 0.1834], ["C", 0.5, 1.0, 0.1834], ["C", 0.6667, 0.3333, 0.1834], ["C", 0.8333, 0.6667, 0.1834], ["C", 0.8333, 0.1667, 0.1834], ["Si", 1.0, 0.5, 0.2258], ["Si", 0.1667, 0.8333, 0.2258], ["Si", 0.0, 0.0, 0.2258], ["Si", 0.1667, 0.3333, 0.2258], ["Si", 0.3333, 0.6667, 0.2258], ["Si", 0.3333, 0.1667, 0.2258], ["Si", 0.5, 0.5, 0.2258], ["Si", 0.6667, 0.8333, 0.2258], ["Si", 0.5, 1.0, 0.2258], ["Si", 0.6667, 0.3333, 0.2258], ["Si", 0.8333, 0.6667, 0.2258], ["Si", 0.8333, 0.1667, 0.2258], ["C", 0.1667, 0.6667, 0.24], ["C", 0.3333, 0.0, 0.24], ["C", 0.1667, 0.1667, 0.24], ["C", 0.3333, 0.5, 0.24], ["C", 0.5, 0.8333, 0.24], ["C", 0.5, 0.3333, 0.24], ["C", 0.6667, 0.6667, 0.24], ["C", 0.8333, 0.0, 0.24], ["C", 0.6667, 0.1667, 0.24], ["C", 0.8333, 0.5, 0.24], ["C", 0.0, 0.8333, 0.24], ["C", 0.0, 0.3333, 0.24], ["H", 0.1667, 0.6667, 0.264], ["H", 0.3333, 0.0, 0.264], ["H", 0.1667, 0.1667, 0.264], ["H", 0.3333, 0.5, 0.264], ["H", 0.5, 0.8333, 0.264], ["H", 0.5, 0.3333, 0.264], ["H", 0.6667, 0.6667, 0.264], ["H", 0.8333, 0.0, 0.264], ["H", 0.6667, 0.1667, 0.264], ["H", 0.8333, 0.5, 0.264], ["H", 0.0, 0.8333, 0.264], ["H", 0.0, 0.3333, 0.264], ["Al", 0.9702, 0.3224, 0.9435], ["Al", 0.0733, 0.7273, 0.8171], ["O", 0.8722, 0.1185, 0.7718], ["O", 0.5202, 0.4996, 0.6519], ["O", 0.619, 0.6971, 0.9098], ["O", 0.2347, 0.8139, 0.723], ["O", 0.5157, 0.1864, 0.9188], ["O", 0.6557, 0.3673, 0.7665], ["O", 0.0421, 0.8238, 0.8468], ["O", 0.8613, 0.577, 0.8758], ["Al", 0.5058, 0.3335, 0.9434], ["Al", 0.4713, 0.3003, 0.7789], ["O", 0.1257, 0.8169, 0.7814], ["Ga", 0.2172, 0.3454, 0.9252], ["O", 0.1583, 0.4589, 0.8005], ["O", 0.6608, 0.8067, 0.7611], ["Al", 0.6487, 0.1428, 0.9341], ["O", 0.165, 0.0524, 0.8165], ["O", 0.6592, 0.325, 0.6509], ["O", 0.3629, 0.1818, 0.8676], ["O", 0.6847, 0.5962, 0.802], ["Al", 0.8374, 0.0941, 0.8124], ["O", 0.9163, 0.7681, 0.9147], ["N", 0.6983, 0.0617, 0.8935], ["O", 0.3465, 0.112, 0.765], ["O", 0.8365, 0.8687, 0.7162], ["O", 0.0568, 0.032, 0.7562], ["Ga", 0.855, 0.9532, 0.756], ["O", 0.9989, 0.2231, 0.705], ["O", 0.6607, 0.8241, 0.6517], ["O", 0.4085, 0.4225, 0.7711], ["Al", 0.978, 0.9119, 0.6887], ["O", 0.1657, 0.8102, 0.6548], ["O", 0.2364, 0.4874, 0.7035], ["O", 0.8687, 0.6417, 0.7507], ["N", 0.9914, 0.5083, 0.9586], ["O", 0.5126, 0.4949, 0.9644], ["Al", 0.0247, 0.4558, 0.8278], ["O", 0.7123, 0.2087, 0.7093], ["N", 0.8354, 0.6361, 0.653], ["Ga", 0.375, 0.985, 0.7409], ["Ga", 0.661, 0.8694, 0.8852], ["O", 0.5634, 0.5076, 0.8667], ["O", 0.972, 0.751, 0.7012], ["O", 0.1431, 0.0508, 0.7022], ["O", 0.3413, 0.2978, 0.7144], ["Ga", 0.9073, 0.186, 0.879], ["O", 0.1746, 0.98, 0.9084], ["O", 0.7077, 0.4833, 0.7061], ["Al", 0.3402, 0.1386, 0.9061], ["O", 0.1483, 0.3304, 0.6496], ["O", 0.9538, 0.3745, 0.8644], ["O", 0.3398, 0.1749, 0.6518], ["Al", 0.7389, 0.6382, 0.8892], ["O", 0.5706, 0.6277, 0.7076], ["Ga", 0.481, 0.8896, 0.8091], ["Ga", 0.3037, 0.7625, 0.8663], ["O", 0.3658, 0.3125, 0.9161], ["Ga", 0.1953, 0.5122, 0.666], ["Al", 0.3356, 0.5341, 0.7861], ["Al", 0.7892, 0.5373, 0.7849], ["O", 0.0071, 0.993, 0.9629], ["O", 0.8389, 0.8994, 0.8044], ["Al", 0.996, 0.6433, 0.6718], ["O", 0.1807, 0.7218, 0.9007], ["O", 0.3686, 0.6221, 0.7507], ["N", 0.1393, 0.346, 0.9614], ["Al", 0.3212, 0.0814, 0.8349], ["Ga", 0.0378, 0.7597, 0.8863], ["N", 0.3553, 0.6878, 0.655], ["Ga", 0.4468, 0.5691, 0.8864], ["Ga", 0.7559, 0.3651, 0.7316], ["O", 0.0144, 0.2391, 0.9124], ["O", 0.4613, 0.2561, 0.8171], ["O", 0.0285, 0.5557, 0.7052], ["Ga", 0.6579, 0.1658, 0.6717], ["O", 0.8217, 0.1734, 0.6501], ["O", 0.8137, 0.1823, 0.9619], ["Al", 0.5235, 0.3361, 0.8536], ["Al", 0.6672, 0.487, 0.6676], ["O", 0.3578, 0.1897, 0.9643], ["O", 0.1441, 0.8225, 0.9616], ["Ga", 0.3907, 0.4839, 0.7274], ["Al", 0.7672, 0.6709, 0.7193], ["Al", 0.5296, 0.7253, 0.6782], ["O", 0.7817, 0.8082, 0.866], ["O", 0.4982, 0.8377, 0.7045], ["Al", 0.1637, 0.9989, 0.7802], ["O", 0.6562, 0.2857, 0.8605], ["N", 0.9793, 0.9987, 0.6537], ["Al", 0.055, 0.9003, 0.9389], ["O", 0.9484, 0.1029, 0.8462], ["O", 0.467, 0.7466, 0.8713], ["Ga", 0.1372, 0.1889, 0.7285], ["O", 0.4126, 0.0597, 0.7011], ["O", 0.6715, 0.8058, 0.9639], ["N", 0.657, 0.0048, 0.8263], ["O", 0.812, 0.3411, 0.9187], ["Al", 0.8177, 0.3977, 0.8808], ["O", 0.4695, 0.9176, 0.7654], ["O", 0.2662, 0.4917, 0.8978], ["O", 0.6627, 0.3416, 0.9656], ["Al", 0.3215, 0.1552, 0.6899], ["Al", 0.5063, 0.7985, 0.7434], ["Ga", 0.1709, 0.6707, 0.9431], ["Al", 0.8119, 0.4874, 0.945], ["Al", 0.6624, 0.6539, 0.947], ["O", 0.6768, 0.5042, 0.9223], ["Al", 0.0483, 0.7002, 0.7325], ["O", 0.5296, 0.017, 0.9614], ["O", 0.5081, 0.0046, 0.6519], ["Ga", 0.98, 0.163, 0.667], ["Ga", 0.3526, 0.8627, 0.6817], ["Ga", 0.9415, 0.9258, 0.8407], ["O", 0.8149, 0.6455, 0.9657], ["Al", 0.9975, 0.314, 0.7766], ["O", 0.9329, 0.398, 0.7496], ["O", 0.931, 0.551, 0.8079], ["N", 0.3837, 0.9449, 0.842], ["O", 0.1373, 0.338, 0.7506], ["Al", 0.6585, 0.7419, 0.7994], ["O", 0.022, 0.5077, 0.65], ["O", 0.471, 0.696, 0.8065], ["O", 0.1577, 0.6488, 0.8387], ["Al", 0.0612, 0.4078, 0.7213], ["O", 0.3262, 0.6823, 0.9617], ["O", 0.9034, 0.2857, 0.8107], ["Ga", 0.5976, 0.0805, 0.8574]]}, "definitions": "The barrier for holes is the channel's valence edge less the insulator's, and that for electrons is the insulator's conduction edge less the channel's. By our own rule, the glass's valence edge passes over one filled level for every 20 anions, which in oxides usually puts it 0.2 to 0.7 eV under the highest, and with nitrogen can put it further. Its conduction edge passes over up to as many empty levels that are spread over fewer than ten atoms.", "run_times": ["r²SCAN and HSE06 on the channel's crystal (8 atoms): 8 s on 16 vCPUs (Intel Xeon).", "melt, quench and vibrations of the glass with PET-MAD, 6 runs (126 atoms): 2,597 to 2,928 s each on 4 vCPUs (AMD EPYC).", "r²SCAN relaxation of the glass in the DFT code, 6 runs (126 atoms): 178 to 878 s each on 16 vCPUs (AMD EPYC, Intel Xeon).", "levels of the glass in the DFT code, once with HSE06 and twice with dielectric-dependent PBE0, 6 runs (126 atoms): 267 to 640 s each on 16 vCPUs (AMD EPYC, Intel Xeon).", "melt and quench of the insulator on the channel with PET-MAD, 10 runs (296 atoms): 1,294 to 2,196 s each on 16 vCPUs (AMD EPYC).", "r²SCAN relaxation of the stack in the DFT code, 10 runs (392 atoms): 162 to 432 s each on 16 vCPUs (AMD EPYC, Intel Xeon)."]}